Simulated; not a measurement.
{"formula": "Ba3Eu2MoO9", "space_group": "C2/m", "property": "band gap", "method": {"name": "HSE06, without phonons or spin–orbit coupling", "program": "dft", "known_error": "We have no test on trivalent europium, whose empty 4f level may set the gap, and in our tests on three chalcogenides of divalent europium, whose gaps start from 4f levels, HSE06 was 1 to 1.5 eV narrower than the measured gap."}, "notes": ["The least direct gap is taken within one spin.", "HSE06 with spin–orbit coupling isn't set up here for magnets.", "Spin–orbit coupling, which is left out, splits a partly filled f shell, and may change this gap markedly.", "Coordinates of k are in the reciprocal axes of the conventional cell.", "The remaining notes are on the crystal's structure and ground state.", "r²SCAN puts Eu's filled 4f levels too high, which narrows the gap of a compound of divalent Eu or closes it, and its volume can be 5% too small. It also binds trivalent Eu too weakly, by about 0.6 eV for each Eu atom beyond its usual error, in our test against measurement.", "r²SCAN can choose the wrong magnetic order, or give one to a crystal that really has none."], "caution": "The crystal's structure or ground state is in some doubt; see the notes after the results.", "structure": {"cell": {"a": 10.593, "b": 6.053, "c": 7.473, "beta": 90.05}, "sites": [["Ba", "2a", 0, 0, 0], ["Ba", "4i", 0.3354, 0, 0.314], ["Eu", "4i", 0.331, 0, 0.823], ["Mo", "2c", 0, 0, 0.5], ["O", "2b", 0, 0.5, 0], ["O", "4e", 0.25, 0.25, 0], ["O", "4i", 0.129, 0, 0.6784], ["O", "8j", 0.0914, 0.2268, 0.3714]], "relaxed_in": "r²SCAN", "starting_structure": "a guess, made by putting other elements into another crystal's structure, and relaxing or resizing it with learned potentials"}, "values": {"band_gap_eV": 2.87, "gap_type": "indirect", "valence_top_at": "Γ", "conduction_bottom_at": "zone-boundary point k = (1, 0, −0.5)", "least_direct_gap_eV": 2.97, "least_direct_gap_at": "Γ", "band_gap_with_spin_orbit_eV": null}, "ground_state": {"method": "r²SCAN", "program": "dft", "energy_above_hull_meV_per_atom": 31, "band_gap_eV": 0.09, "magnetic_order": "ferromagnetic", "kind_of_order_is_decided_in_this_method": false}, "notes_on_the_results": {"notes": ["Both edges belong to the majority spin.", "The remaining notes are on the crystal's structure and ground state.", "The crystal's relaxation began in space group P-3m1 with 15 atoms in the primitive cell, and didn't keep that symmetry.", "Another structure of this formula, one built by analogy with a form of Ba₃Er₂MoO₉, in space group C2/c, lies 19 meV per atom below the crystal.", "Its Eu has a moment of about 6 μB, which marks it as trivalent, or nearly so. The real trivalent ion has no moment in its ground state, since its orbital moment, which is left out here, cancels its spin. r²SCAN also puts its one empty majority-spin 4f level at or just above the Fermi level, which closes any real gap or makes it far too narrow.", "The magnetic order is undecided, since the lowest states are too close to rank with confidence."]}, "run_times": {"this_property": ["HSE06 single point with band energies (15 atoms, 36 k-points, bands at 3 k-points, spin-polarised): 29 s on 16 vCPUs (AMD EPYC)."]}}